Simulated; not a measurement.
{"formula": "Hf6NbIn5", "space_group": "Cmmm", "property": "Bader charges", "method": {"name": "r²SCAN, with Bader's analysis of the density", "program": "our DFT code", "known_error": "In our tests on over 100 crystals, our DFT code's and VASP's mean charges of an element differed by 0.01 e in the median, and by about 0.3 e at most, in perchlorates, where our DFT code's match a calculation with all the electrons."}, "notes": ["Sites are numbered by element in the order of the structure's list, and are given only where an element's atoms differ by 0.05 e or more.", "A Bader charge is not an oxidation state: in a salt it's usually smaller, and in an alloy it also counts how the atoms share the space.", "Our own script averages the atoms' charges, and gives any maximum of the density on a bond between two like atoms of a non-metal or metalloid to those atoms.", "Electrons between the atoms, as in an electride, count as an atom's unless the density has a maximum there.", "The values leave out spin–orbit coupling."], "values": {"mean_charges_e": {"Hf": 0.79, "Nb": -0.33, "In": -0.88}, "charges_of_unlike_sites_e": {"In1": -0.77, "In2": -0.94, "In3": -0.88}, "mean_basin_volumes_Å3": {"Hf": 18.4, "Nb": 21.3, "In": 24.5}}, "structure": {"cell": {"a": 4.403, "b": 13.614, "c": 8.478}, "sites": [["Hf", "4k", 0, 0, 0.2393], ["Hf", "8n", 0, 0.3349, 0.242], ["Nb", "2b", 0.5, 0, 0], ["In", "2c", 0.5, 0, 0.5], ["In", "4i", 0, 0.1621, 0], ["In", "4j", 0, 0.1678, 0.5]], "relaxed_in": "r²SCAN", "starting_structure": "a calculated one from the Alexandria database"}, "ground_state": {"method": "r²SCAN", "program": "our DFT code", "energy_above_hull_meV_per_atom": 23, "magnetic_order": "none"}, "run_times": {"this_property": ["Our DFT code, r²SCAN single point with Bader charges (12 atoms, 400 k-points): 17 s on 16 vCPUs (AMD EPYC)."]}}